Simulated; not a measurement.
{"subject": "Diffusion of one Cu adatom on Ti(0001)", "series": ["Adatoms on Ti(0001), in which the adatom changes", "Cu adatoms on metals' close-packed faces, in which the substrate's metal changes"], "substrate": "The cell has Ti₆₄ and one adatom, in 11.60 × 11.60 Å at 60°, and is 22.2 Å high. It was cut from the hcp crystal (a = 2.901 Å in PBEsol, and r²SCAN+rVV10's c/a of 1.580), with close-packed rows along x, and its lowest 32 atoms are held. In PBEsol the slab's moments of over 0.3 μB are all parallel. The clean slab was relaxed in each semilocal method, also from one random shake, which found nothing lower by over 0.02 eV. No other reconstruction was tried, whatever the real face does.", "method": {"PBEsol": "Plane-wave PAW in the DFT code, with a cutoff of 420 eV (the middle of a smooth one), 3 × 3 k-points centred on Γ, Gaussian smearing of 0.15 eV extrapolated to zero, and a dipole correction. Spin is collinear, with a free moment. Each site and saddle is converged to 0.03 eV/Å on DFT's own forces, and each saddle's DFT curvature along its path is negative or nearly zero, unless a doubt says otherwise. Forces had an SCF tolerance of 1e-6 eV an atom, which is looser than the default. Each energy had the default, and the program's search for lower electronic states. In a magnetic slab that search keeps the order of the slab's moments.", "r²SCAN+rVV10": "Converged in the same way at its own lattice constant (+0.9%), with a cutoff of 450 eV. Its points began at PBEsol's, and it had no search of its own for other sites or paths.", "RPBE": "Converged in the same way at its own lattice constant (+2.3%), with a cutoff of 420 eV. PBEsol's points didn't give its barriers, so it had a search of its own, from those paths.", "search": "The learned potential PET-MAD-S v1.6.0, corrected to this case's 13 PBEsol points, proposed the structures. From 6 unlike places it found 2 sites and traced 1 path between sites, and 4 exchanges with one surface atom, of which DFT followed the lowest if it came within about 0.6 eV of the hops. Every energy here is DFT's, but which sites a saddle joins, and the stability of each point in other directions, rest on that corrected potential. An exchange that DFT didn't follow can still end far below the adatom's lowest site.", "left_out": "The energies have no zero-point or thermal part, and no spin–orbit coupling. The cell is neutral, and the surface has no defects but those named."}, "known_errors": ["Against 87 measured barriers on flat faces, mostly of metals, r²SCAN+rVV10's median error is 26% (0.08 eV), more often too high than too low, which misses our mark of 20%. Between cases that share an adatom or a substrate and differ by over 0.1 eV, it has the right order in 169 of 186 pairs, with a mean error of 47% of the mean difference. The measurements have errors too, and those of different laboratories sometimes differ severalfold. On the 67 that all three have, the median errors are 25% in r²SCAN+rVV10, 26% in PBEsol and 19% in RPBE.", "Against 26 measured adsorption energies of metal atoms, nearly all on metals, r²SCAN+rVV10's median error is 26% (0.53 eV; always guessing the measured median gives 15%), and it binds too strongly in 21. That misses our mark of 10%.", "A harder search from other starts, begun on another potential, was made for 24 random cases of this sort. It changed none of 31 barriers by over 0.03 eV, and 2 more had a value in only one of the searches. Rearranged structures are only met by chance, and it met one over 0.1 eV below the usual search's lowest in 1 of those cases. In one its lowest site was 1.6 eV (20%) higher.", "In 15 random cases on flat metals, two more layers with a finer k-mesh and more vacuum changed barriers by a mean of 0.01 eV (2% of their mean size) and at most 0.03 eV, and adsorption energies by a mean of 0.04 eV (1% or less of their mean size) and at most 0.14 eV. In 1 case the larger cell gave no barrier. In one more the two cells' lowest sites were unlike structures, 2.8 eV apart.", "In 11 random cases on flat metals, a wider cell changed barriers by a mean of 0.01 eV (3% of their mean size) and at most 0.07 eV, and adsorption energies by a mean of 0.04 eV (1% of their mean size) and at most 0.11 eV. In one more the two cells' lowest sites were unlike structures, 1.1 eV apart."], "meanings": "An adsorption energy is from the clean slab and the free atom, and is negative where the atom binds. A barrier for hopping is the highest saddle on the lowest route that was found from the adatom's lowest site to a copy of it, less that site's energy. A structure counts as rearranged, and not as a site, if an atom of the slab has left its place, or if the adatom lies over 2 Å below where it would touch the slab from above (by covalent radii).", "doubts": ["Some of these results are doubtful; see the notes after them."], "energies_eV": {"barrier for hopping, in the easiest direction": {"PBEsol": 0.029, "r²SCAN+rVV10": 0.023, "RPBE": 0.028}, "adsorption energy": {"PBEsol": -3.883, "r²SCAN+rVV10": -3.616, "RPBE": -3.044}}, "agreement_between_methods": ["The barrier for hopping spans 0.006 eV among these 3 methods, or 23% of their mean size.", "The adsorption energy spans 0.839 eV among these 3 methods, or 24% of their mean size.", "They agree on the sign of each energy that more than one of them gives."], "rates_per_second": {"about": "At 25, 100, 250 and 400 °C, for crossing one copy of that saddle from the site that its barrier counts from, by transition-state theory with no tunnelling or recrossing. Every method takes PBEsol's prefactors, which treat the adatom alone, on a held slab, as a quantum harmonic oscillator. The prefactors haven't been checked against measurements, and an error of 0.1 eV in a barrier changes a rate 49-fold at 25 °C and 5.6-fold at 400 °C.", "hopping, in the easiest direction": {"prefactor": "2.2e12, 2.2e12, 2.2e12, 2.2e12 (from vibrations of 2.3, 2.4 and 5.0 THz at the site, and 2.4 and 5.1 THz across the saddle)", "note": "The barrier is under 3 kT from 25 °C in PBEsol, r²SCAN+rVV10 and RPBE. The motion is then no longer by separate hops, and the rate is only a scale.", "PBEsol": "7.2e11, 9.0e11, 1.2e12, 1.3e12", "r²SCAN+rVV10": "9.0e11, 1.1e12, 1.3e12, 1.5e12", "RPBE": "7.4e11, 9.3e11, 1.2e12, 1.4e12", "fastest_over_slowest": "1.3, 1.2, 1.1, 1.1"}}, "routes_in_PBEsol": {"barrier for hopping, in the easiest direction": "Routes of this height span the whole plane. On the corrected potential one of them has 2 moves, of 1.6 and 1.7 Å, and advances by (-1.4, -2.5) Å."}, "sites_and_saddles_in_PBEsol": {"lowest site": {"place": "an fcc hollow (above no atom of the second layer)", "nearest_neighbours_A": "1 Ti at 2.51, 1 Ti at 2.52, 1 Ti at 2.53", "height_over_the_clean_slab's_outermost_atom_A": 1.8, "most_displaced_atom_of_the_slab": "Ti, by 0.09 Å", "adatom's_Hirshfeld_moment_muB_along_the_top_layer's": 0.02, "change_in_the_work_function_eV": -0.07, "atoms_around_the_adatom_A": "Cu 0.00 0.00 0.00; Ti 1.44 0.86 -1.87; Ti -0.04 -1.70 -1.86; Ti -1.51 0.85 -1.84; Ti 2.81 -1.64 -1.73; Ti -0.04 3.31 -1.73; Ti -2.91 -1.65 -1.74"}, "saddle of the hop": {"energy_over_the_lowest_site_eV": 0.029, "place": "an hcp hollow (above an atom of the second layer)", "nearest_neighbours_A": "2 Ti at 2.50, 1 Ti at 2.56", "height_over_the_clean_slab's_outermost_atom_A": 1.82, "most_displaced_atom_of_the_slab": "Ti, by 0.09 Å", "adatom's_Hirshfeld_moment_muB_along_the_top_layer's": 0.02, "change_in_the_work_function_eV": -0.07, "adatom's_rough_share_of_the_motion_along_the_path": 0.67, "atoms_around_the_adatom_A": "Cu 0.00 0.00 0.00; Ti 1.35 -0.91 -1.90; Ti -0.12 1.64 -1.89; Ti -1.55 -0.88 -1.84; Ti 2.76 1.60 -1.73; Ti -0.11 -3.40 -1.75; Ti -3.01 1.62 -1.75; Ti -0.13 -0.06 -4.03"}}, "in_the_other_searches": {"RPBE": {"lowest site": {"place": "an hcp hollow (above an atom of the second layer)", "nearest_neighbours_A": "3 Ti at 2.59", "size_of_the_adatom's_moment_muB": 0.11}, "saddle of the easiest hop": {"place": "a bridge", "nearest_neighbours_A": "2 Ti at 2.52, 1 Ti at 2.98", "size_of_the_adatom's_moment_muB": 0.1}}}, "clean_surface": {"work_function_eV": {"PBEsol": 4.47, "r²SCAN+rVV10": 4.04, "RPBE": 4.0}, "top_layer's_d_band_centre_from_the_Fermi_level_eV": {"PBEsol": {"Ti": 1.05}}, "largest_Hirshfeld_moment_of_an_atom_muB": {"PBEsol": 0.77, "r²SCAN+rVV10": 1.68, "RPBE": 1.19}}, "free_atom": {"moment_muB": {"PBEsol": 1.0, "r²SCAN+rVV10": 1.0, "RPBE": 1.0}}, "notes_on_the_results": {"doubts": ["For the lowest site, saddle of the hop and clean slab, the program warned in PBEsol that it couldn't confirm the electronic state as the lowest."]}, "run_times": ["r²SCAN+rVV10 relaxation of a bulk metal in the DFT code (2 atoms): 12 s on 8 vCPUs (AMD EPYC).", "r²SCAN+rVV10 relaxation of a clean slab (64 atoms): 1,138 s on 16 vCPUs (AMD EPYC).", "PBEsol relaxation of a bulk metal in the DFT code (2 atoms): 9 s on 8 vCPUs (AMD EPYC).", "PBEsol relaxation of a clean slab, 2 runs (64 atoms): 132 to 874 s each on 16 vCPUs (AMD EPYC).", "search for sites and paths on the learned potential PET-MAD-S v1.6.0 (65 atoms): 227 s on 8 vCPUs (AMD EPYC).", "PBEsol single points that steer the search in the DFT code, 3 runs (65 atoms): 89 to 189 s each on 16 vCPUs (AMD EPYC).", "search for sites and paths on the learned potential PET-MAD-S v1.6.0, corrected to the DFT points so far, 9 runs (65 atoms): 43 to 253 s each on 8 vCPUs (AMD EPYC, Intel Xeon).", "PBEsol points that settle a minimum, and its search for lower states, in the DFT code, 2 runs (65 atoms): 834 to 920 s each on 16 vCPUs (AMD EPYC).", "PBEsol points that settle a saddle, and its search for lower states, in the DFT code, 2 runs (65 atoms): 1,023 to 1,276 s each on 16 vCPUs (AMD EPYC).", "PBEsol single point of a clean slab, with the search for lower states, in the DFT code (64 atoms): 888 s on 16 vCPUs (AMD EPYC).", "PBEsol states of a free atom in the DFT code (1 atoms): 11 s on 8 vCPUs (AMD EPYC).", "PBEsol single points for the adatom's vibrations in the DFT code, 2 runs (65 atoms): 269 to 288 s each on 16 vCPUs (AMD EPYC).", "r²SCAN+rVV10 single point of a clean slab, with the search for lower states, in the DFT code (64 atoms): 332 s on 16 vCPUs (AMD EPYC).", "r²SCAN+rVV10 states of a free atom in the DFT code (1 atoms): 31 s on 8 vCPUs (AMD EPYC).", "r²SCAN+rVV10 points that settle a minimum, and its search for lower states, in the DFT code, 2 runs (65 atoms): 437 to 531 s each on 16 vCPUs (AMD EPYC).", "r²SCAN+rVV10 points that settle a saddle, and its search for lower states, in the DFT code (65 atoms): 902 s on 16 vCPUs (AMD EPYC).", "RPBE relaxation of a bulk metal in the DFT code (2 atoms): 9 s on 8 vCPUs (AMD EPYC).", "RPBE relaxation of a clean slab, 2 runs (64 atoms): 93 to 278 s each on 16 vCPUs (AMD EPYC).", "RPBE single point of a clean slab, with the search for lower states, in the DFT code (64 atoms): 273 s on 16 vCPUs (AMD EPYC).", "RPBE states of a free atom in the DFT code (1 atoms): 11 s on 8 vCPUs (AMD EPYC).", "RPBE points that settle a minimum, and its search for lower states, in the DFT code, 2 runs (65 atoms): 286 to 314 s each on 16 vCPUs (AMD EPYC).", "RPBE points that settle a saddle, and its search for lower states, in the DFT code (65 atoms): 446 s on 16 vCPUs (AMD EPYC).", "RPBE single points that steer the search in the DFT code (65 atoms): 154 s on 16 vCPUs (AMD EPYC)."]}